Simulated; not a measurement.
{"what": "The passage of one Y atom through graphene with a six-atom hole (one ring) whose 6 rim atoms are replaced by N.", "series": ["Metals through graphene with a six-atom hole (one ring) whose 6 rim atoms are replaced by N (the metal changes)", "Y through openings in graphene (the opening changes)"], "method": "Plane-wave PAW DFT in our DFT code, with a smooth cutoff about 510 eV, Gaussian smearing of 0.05 eV, a dipole correction and a search for lower electronic states at each minimum and top. Structures, and every value that names no other method, are from r²SCAN+rVV10 on a shifted 2×2 k-mesh, at its own lattice constant. The values of HSE06+rVV10, rev-vdW-DF2, RPBE are single points at those structures, and not their own minima or saddles. HSE06's rVV10 has our DFT code's own fitted damping. RPBE has no dispersion. VASP 6.6.1 repeated r²SCAN+rVV10's single points with its own PAW datasets, at 600 eV. Each value under energies includes the change that r²SCAN+rVV10 gave on a shifted 4×4 k-mesh. The periodic cell is neutral, with one guest, and the sheet free-standing, with no substrate, metal film or field. Energies are static, with no zero-point or thermal terms, and with collinear spin and no spin–orbit coupling.", "search": "The learned potential PET-MAD-S 1.6 proposed the structures: it dropped the atom on up to ten spots of each face (or of one, where they're alike) and put it at 16 random places in the sheet, all within 3.4 Å of the defect's middle. The minima and tops given here were then relaxed in r²SCAN+rVV10, with every atom free and the cell fixed, the tops by a climbing elastic band. The atom was also dropped into the widest channel in r²SCAN+rVV10 itself. The path is the lowest over all those hops, which may be joined through copies by symmetry. Hops that looked far lower than the highest weren't climbed. No path was tried on which the atom stays behind in place of one of the sheet's, so a lower route may exist. The landings and the path were chosen on the coarser k-mesh. In choosing the deepest minimum, one more within 0.15 eV of the lowest was also compared on the finer one.", "lab_check": "The barriers are unchecked, as we found no measured one for a metal's passage through a known opening. Against related measurements, mostly on supported sheets or bulk crystals, r²SCAN+rVV10 missed two of our marks. Taking a top under the free atom's energy plus 0.3 eV as passable, it gave 4 of 5 reported outcomes (3 of them inferred with DFT's help), but not the only one that was blocked, Au at bilayer silica. For K on graphene it gave a binding 46% (0.46 eV) stronger, and a height just over 7% lower, than those on graphite, against marks of 25% and 7%. It met our marks on 6 bond lengths in graphene's holes (1.2% off on average; 4 are EXAFS fits of N-doped carbon powders) and on adatoms' sites and magnetism (5 of 6 right, but not Co's site).", "known_errors": "The search can miss a lower path or minimum. A second one, with other random starts and twice the effort, moved 5 of 58 random cases' barriers by over 0.1 eV: one down by 0.4 eV (53%), and four up by 8 to 14%. Another learned potential led DFT to a barrier over 0.1 eV lower in 2 of 27 (by 4 to 5%), and to such a deeper minimum in 1 of 28 (by 7% of its binding). Cells about twice as large moved 10 barriers by 0.05 eV on average (1.5% of their mean, but 45% of the smallest), and their binding energies by up to 7%, though the cases that depend most on the k-mesh weren't among them. In 4 cases VASP, on the same structures, differed by up to 0.02 eV in the barrier (at most 8%) and up to 0.13 eV in the binding energy (29% of that one).", "definitions": "A minimum counts if the guest has pulled none of the sheet's atoms from its place and lies within 4.2 Å of the defect's axis, or else only where no other was found. A landing is the lowest such one that an atom dropped from that side relaxed into, which can lie within the sheet, or at which the proposed paths stopped at over 0.5 Å from the middle on that side, if the way from there has the same top. A barrier is the path's top over that landing, so it leaves out the energy to get away again afterwards. The binding energy is the free atom's and the empty sheet's, less that of the deepest minimum that counts, which needn't lie on the path. A height is over the sheet's middle plane, as that lies about the atom. The solid metal is hcp Y.", "empty_sheet": {"cell": "C60N6", "unstrained_lattice_constant_A": 2.455, "faces_are_alike": true, "widest_straight_channel_radius_to_the_nuclei_A": 2.84, "buckling_A": 0.01, "cell_moment_muB": {"r²SCAN+rVV10": 0.0, "HSE06+rVV10": 0.0, "rev-vdW-DF2": 0.0, "RPBE": 0.0, "r²SCAN+rVV10 in VASP": 0.0}, "work_function_of_the_upper_face_eV": 4.77, "about": "This is the lowest form that was found from starts near the plain cut. One whose atoms have hopped to other sites could be lower.", "largest_move_as_the_opening_relaxed_A": 0.07}, "free_atom_moment_muB": {"r²SCAN+rVV10": 1.0, "HSE06+rVV10": 1.0, "rev-vdW-DF2": 1.0, "RPBE": 1.0, "r²SCAN+rVV10 in VASP": 1.0}, "outcome": "From above the atom relaxes as far as it does from below, so no barrier was found on the way in. What holds it back is the depth of its minimum. In r²SCAN+rVV10 the opening holds the atom 7.1 eV more tightly than the perfect sheet does, so getting away costs more than passing.", "energies": {"barrier_from_above_eV": {"r²SCAN+rVV10": 0.0}, "binding_energy_eV": {"r²SCAN+rVV10": 8.85, "HSE06+rVV10": 8.47, "rev-vdW-DF2": 8.66, "RPBE": 7.89, "r²SCAN+rVV10 in VASP": 8.88}, "deepest_minimum_over_the_solid_metal_eV": {"r²SCAN+rVV10": -4.51}, "deepest_minimum_over_an_adatom_on_the_perfect_sheet_eV": {"r²SCAN+rVV10": -7.1, "HSE06+rVV10": -6.78, "rev-vdW-DF2": -6.96, "RPBE": -6.94}}, "agreement": {"binding_energy": "The 4 functionals span 0.96 eV (11% of r²SCAN+rVV10's value), and agree on the sign."}, "landing_from_above": {"height_A": -0.0, "nearest_neighbours_A": {"N": [2.41, 2.44, 2.76]}, "guest_hirshfeld_moment_muB": 0.05, "guest_bader_charge_e": 2.16, "largest_move_of_a_sheet_atom_A": 0.09, "cell_moment_muB": {"r²SCAN+rVV10": 0.46, "HSE06+rVV10": 0.99, "rev-vdW-DF2": 0.0, "RPBE": 0.0, "r²SCAN+rVV10 in VASP": 0.38}, "about_the_moments": "On the finer k-mesh r²SCAN+rVV10 gives the cell 0.05 μB, so these moments, and the splitting of any levels, come partly from the coarser one.", "work_function_of_the_upper_face_eV": 3.86}, "structures": {"about": "Cartesian positions in Å, from r²SCAN+rVV10, of the guest and of 24 of the sheet's atoms about its way.", "cell": [[14.728, 0.0, 0.0], [-7.364, 12.755, 0.0], [0.0, 0.0, 14.0]], "empty": ["C -1.16 3.50 0.00", "N 0.00 2.84 0.00", "C 2.45 -2.76 0.00", "C 3.66 -3.53 0.00", "N 2.46 -1.42 0.00", "N 2.46 1.42 -0.01", "C 3.62 0.74 -0.01", "C 1.16 3.50 -0.01", "C 2.45 2.76 -0.01", "C 1.22 4.94 0.00", "C 3.62 -0.74 -0.01", "C 4.89 -1.41 -0.01", "C 4.89 1.41 -0.01", "C 3.67 3.53 -0.01", "C -3.62 0.74 0.01", "C -2.45 -2.76 0.01", "C -1.16 -3.50 0.01", "C -3.62 -0.74 0.01", "N -2.46 -1.42 0.01", "N -2.46 1.42 0.00", "C -2.45 2.76 0.00", "C 1.22 -4.94 0.00", "N 0.00 -2.84 0.00", "C 1.16 -3.50 0.00"], "landing_from_above": ["Y 0.38 -0.03 0.00", "C -1.17 3.47 0.00", "N 0.01 2.77 0.00", "C 2.42 -2.76 0.00", "C 3.65 -3.51 0.00", "N 2.39 -1.37 0.00", "N 2.39 1.36 0.00", "C 3.63 0.71 0.00", "C 1.18 3.49 0.00", "C 2.42 2.76 0.00", "C 1.22 4.93 0.00", "C 3.63 -0.71 0.00", "C 4.88 -1.40 0.00", "C 4.88 1.40 0.00", "C 3.65 3.51 0.00", "C -3.60 0.73 0.00", "C -2.44 -2.76 0.00", "C -1.17 -3.47 0.00", "C -3.60 -0.73 0.00", "N -2.42 -1.40 0.00", "N -2.43 1.40 0.00", "C -2.44 2.76 0.00", "C 1.22 -4.93 0.00", "N 0.01 -2.77 0.00", "C 1.19 -3.49 0.00"]}, "run_times": ["relaxation with r²SCAN+rVV10 in our DFT code (2 atoms): 4 s on 8 vCPUs (AMD EPYC).", "starting structures, relaxed by the learned potential PET-MAD-S 1.6 (66 atoms): 56 s on 4 vCPUs (AMD EPYC).", "r²SCAN+rVV10 relaxations in our DFT code, with searches for lower electronic states, 8 runs (66 to 67 atoms): 69 to 374 s each on 16 vCPUs (AMD EPYC).", "a search for resting places and paths, by the learned potential PET-MAD-S 1.6 (67 atoms): 95 s on 8 vCPUs (AMD EPYC).", "single points in our DFT code, with searches for lower electronic states, by r²SCAN+rVV10, rev-vdW-DF2, RPBE, 4 runs (1 to 67 atoms): 99 to 521 s each on 16 vCPUs (AMD EPYC, Intel Xeon, Intel Xeon 6975P-C).", "HSE06+rVV10 single point in our DFT code, started from r²SCAN+rVV10's, with searches for lower electronic states, 3 runs (1 to 67 atoms): 21 to 32 s each on one H200.", "r²SCAN+rVV10 relaxation of the solid metal in our DFT code (2 atoms): 53 s on 8 vCPUs (AMD EPYC)."]}